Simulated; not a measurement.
{"formula": "BaTiO3", "space_group": "P4mm", "property": "relaxed structure and formation energy", "method": {"name": "r²SCAN", "program": "dft", "known_error": "On oxides and halides in our tests, it missed measured formation enthalpies by 0.07 eV per atom and volumes by 1% on average. Its competing phases and elements may have used one too. Put on one zero, their energies agreed within 0.13 meV per atom in nine of ten, but about one magnetic run in fifty ended in another state."}, "notes": ["A learned potential took the relaxation's first steps, and DFT finished it. No distortion of lower symmetry was looked for, except any that an order of spins or orbitals brings, so the crystal may be unstable against one.", "The hull is built from a list of measured and predicted phases of these elements, in the same method. Most of those were relaxed by a learned potential and then loosely by DFT, which in a few left the potential's cell as it was.", "In our tests the cohesive energies of 22 transition metals missed by 0.4 eV per atom on average, and a compound carries its elements' errors in proportion.", "A label such as O1 counts that element's sites, in the structure's order.", "The formation energy is relative to bcc Ba, ω-Ti (lower in r²SCAN than its usual form) and O₂ molecules.", "The gap in r²SCAN is typically 20 to 30% too narrow, by our tests."], "values": {"formation_energy_eV_per_atom": -3.406, "energy_above_hull_meV_per_atom": 0, "cohesive_energy_eV_per_atom": 6.46, "band_gap_eV": 2.23, "gap_is_direct": false, "least_direct_gap_eV": 2.7, "density_g_per_cm3": 5.97, "volume_Å3_per_atom": 12.98, "magnetic_order": "none", "dimensions_of_bonding": 3, "is_polar": true, "nearest_neighbours_Å": {"Ti–O": 1.82, "Ba–O": 2.79}, "neighbours": {"Ba": "12 O (4 at 2.79, 4 at 2.81 and 4 at 2.93 Å) [BaO₁₂ cuboctahedron]", "Ti": "6 O (1 at 1.82, 4 at 1.99 and 1 at 2.29 Å) [TiO₆ octahedron, uneven bonds, angles 85 to 95°]", "O1": "2 Ti at 1.82 and 2.29 Å (180° apart) and 4 Ba at 2.81 Å", "O2": "2 Ti at 1.99 Å (170° apart) and 4 Ba (2 at 2.79 and 2 at 2.93 Å)"}, "shortest_distances_of_other_pairs_Å": {"Ba–Ti": 3.44, "Ba–Ba": 3.97, "Ti–Ti": 3.97}, "lowest_mixture_of_other_formulas": [{"formula": "Ba4Ti3O10", "space_group": "Fmm2", "share_of_atoms": 0.68, "formation_energy_eV_per_atom": -3.355, "structure_is_from": "the Materials Project"}, {"formula": "BaTi2O5", "space_group": "Pnma", "share_of_atoms": 0.32, "formation_energy_eV_per_atom": -3.394, "structure_is_from": "the Materials Project"}], "energy_above_that_mixture_meV_per_atom": -39}, "measured": ["Measured at 298 K: a = 3.990 Å and c = 4.023 Å (Aimi et al., Journal of the Ceramic Society of Japan, 2020; COD 1559964). The relaxed volume is 1.3% larger. In the measured cell, the relaxed fractional coordinates put every atom within 0.04 Å of its measured place.", "The measured enthalpy of formation is −3.441 eV per atom, at room temperature, taken here to be of the form with space group P4mm (quoted by Friedrich et al., arXiv:1811.08952, 2018).", "The measured band gap is 3.2 eV, at an unstated temperature, on a bulk sample, taken here to be of the form with space group P4mm (quoted by Rault et al., arXiv:1302.4603, 2013).", "The measured isotropic Poisson's ratio is 0.31, on a polycrystal (quoted by Ogawa, Ferroelectric Materials – Synthesis and Characterization, 2015).", "The measured thermal conductivity of the lattice is 4 W/(m K), along c, along the polar c axis, at 300 K, by a steady-state method, on a single-domain crystal (quoted by Zhang et al., arXiv:2511.14974, 2025).", "The measured thermal conductivity of the lattice is 5.5 W/(m K), in the basal plane, perpendicular to the polar c axis, at 300 K, by a steady-state method, on a single-domain crystal (quoted by Zhang et al., arXiv:2511.14974, 2025).", "The measured highest Raman-active phonon that isn't an LO mode is 515 cm⁻¹, by Raman scattering, on a single crystal (Zhang et al., arXiv:2511.14974, 2025).", "The measured static permittivity is 56, along c, clamped, at constant strain, at room temperature, by impedance measurement, on a single crystal of one domain (Li et al., Eighth International Meeting on Ferroelectricity, 1993).", "Another published value of the static permittivity is 127, along c, at constant stress, at room temperature, by impedance measurement, on a single crystal of one domain (Li et al., Eighth International Meeting on Ferroelectricity, 1993).", "The measured static permittivity is 1980, in the basal plane, clamped, at constant strain, at room temperature, by impedance measurement, on a single crystal of one domain (Li et al., Eighth International Meeting on Ferroelectricity, 1993).", "Another published value of the static permittivity is 4100, in the basal plane, at constant stress, at room temperature, by impedance measurement, on a single crystal of one domain (Li et al., Eighth International Meeting on Ferroelectricity, 1993).", "The measured spontaneous polarisation is 26 μC/cm², along c, at room temperature, on a single crystal (quoted by Li et al., Journal of Applied Physics, 2005).", "The measured piezoelectric coefficient d₃₃ is 90 pC/N, along c, at room temperature, on a single crystal (quoted by Li et al., Journal of Applied Physics, 2005).", "The measured quadrupole coupling of its Ba atoms is 2.8 MHz, for ¹³⁷Ba, at room temperature (quoted by Veerapandiyan et al., arXiv:2111.11179, 2021).", "The measured elastic constants are C₁₁ = 211 GPa, C₁₂ = 107 GPa, C₁₃ = 114 GPa, C₃₃ = 160 GPa and C₄₄ = 56.2 GPa, at constant electric field, at room temperature, by Brillouin scattering, on a single crystal of one domain (Li et al., Eighth International Meeting on Ferroelectricity, 1993).", "The measured elastic constant C₆₆ is 127 GPa, at room temperature, by Brillouin scattering, on a single crystal of one domain (Li et al., Eighth International Meeting on Ferroelectricity, 1993).", "Another published value of the elastic constant C₄₄ is 61.1 GPa (quoted by Wang et al., Journal of Applied Physics, 2010).", "A measured enthalpy of formation is usually for about 298 K, and from the elements in their standard states. It includes zero-point motion and the heat that the compound and its elements take up from 0 K, which a calculated formation energy leaves out.", "A measured gap includes the effects of vibrations and of spin–orbit coupling, which usually narrow it, and an optical one is lower again by the exciton's binding. Where the gap is indirect, a value that isn't said to be direct or indirect may be the lowest direct gap.", "Measured: band gap 3.3 eV (perovskite, approximate).", "Measured: band gap 3.3 eV (tetragonal).", "Measured: density 6.017 g/cm³.", "Measured: density 6 g/cm³ (300 K).", "Measured: density 6.02 g/cm³ (300 K).", "Measured: formation enthalpy -397.6 kcal/mol, or -3.448 eV/atom (298 K).", "Measured: formation enthalpy -1659.8 kJ/mol, or -3.4405 eV/atom (298 K).", "Measured: formation enthalpy -1659.8 kJ/mol (298 K).", "Measured: smallest direct gap 3.05 eV (298 K, optical absorption).", "Measured: smallest direct gap 3.05 eV (tetragonal, single crystal, 298 K, from k^2 extrapolation, optical absorption edge).", "Measured: volume 12.86 Å³/atom (diffraction).", "Measured: volume 12.85 Å³/atom (diffraction)."], "structure": {"cell": {"a": 3.972, "c": 4.113}, "sites": [["Ba", "1a", 0, 0, 0], ["Ti", "1b", 0.5, 0.5, 0.4819], ["O", "1b", 0.5, 0.5, 0.0391], ["O", "2c", 0.5, 0, 0.5222]], "relaxed_in": "r²SCAN", "before_relaxation": {"source": "a measured one from the Crystallography Open Database", "space_group": "P4mm", "cell": {"a": 3.99, "c": 4.023}, "sites": [["Ba", "1a", 0, 0, 0], ["Ti", "1b", 0.5, 0.5, 0.478], ["O", "1b", 0.5, 0.5, 0.021], ["O", "2c", 0.5, 0, 0.512]]}}, "notes_on_the_results": {"notes": ["Through its 12 O, Ba shares faces with 6 Ba and 8 Ti, and corners with 12 Ba. Through its 6 O, Ti shares faces with 8 Ba, and corners with 6 Ti (Ti–O–Ti 170 to 180°).", "The BaTi₂O₅ in the mixture lies 4 meV per atom below a measured form, which is in space group C2 (COD 2013673).", "Another structure of this formula, a measured one (COD 9016624) in space group R3m, lies 2 meV per atom below the crystal, which counts as a tie, and has nearly the same volume.", "The relaxed crystal is itself among the listed phases, one from the Materials Project, and the Materials Project or the COD lists a sample in its space group.", "No moments survive from a start with parallel spins.", "The band gap is indirect, from A to Γ. The least direct gap lies at Γ."]}, "run_times": {"relaxation_and_ground_state": ["r²SCAN single point, 2 runs (5 atoms): 7 s (128 k-points, spin-polarised) and 8 s (588 k-points) on 4 vCPUs (Intel Xeon).", "r²SCAN relaxation (5 atoms, 128 k-points, 6 steps): 14 s on 4 vCPUs (Intel Xeon).", "r²SCAN single point with band energies, 2 runs (5 atoms, 128 k-points): 9 s (bands at 6 k-points) and 10 s (bands at 91 k-points) on 4 vCPUs (Intel Xeon).", "Together these used 3.2 vCPU-minutes."]}}